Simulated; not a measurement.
{"material": "amorphous SiO₂/largely crystalline HfO₂ with an oxide layer of 50% Al and 50% Tc", "family": "dipole layers between amorphous silica and largely crystalline hafnia", "design": {"dopant": "Tc", "codopant": "Al", "share": 50}, "added_cations_1e14_per_cm2": {"Al": 3.63, "Tc": 3.63}, "method": "Learned potentials made this structure. NEP89 quenched the two films, and PET-MAD relaxed them, and then, with every mass set to 25 u, melted the middle of the stack at 5000 K, held it at 3200 K for 4.5 ps, cooled it to 1400 K in 9 ps and then to 100 K, and relaxed it. r²SCAN at 500 eV (PAW, Γ point, dipole correction) then relaxed it for up to 12 steps, towards 0.12 eV/Å. Atoms tagged 0 stayed where the potentials put them, and those tagged 2 moved as one body. The undoped stacks' and crystalline oxides' values were calculated beforehand in the DFT code, with the same PAW files. A threshold shift is the vacuum step of a blank, which is the same stack with a layer of HfO₂, less this stack's. In trials with Tc alone, no chain of bonds joined the silica to the hafnia in 8 of 11 cells. The shift of such a cell is that of two separate faces with the oxide between them, and not of a bonded gate stack.", "check_against_measurements": "This method missed its check: for six elements, differences between mean shifts were 0.32 V off, where 0.25 was allowed and predicting no change gives 0.44. That supports a large change's direction, and not its size. The other quantities are unchecked. Measured with Al alone, in other stacks: +40 mV for each 10¹⁴/cm² (Suarez-Segovia et al., IEEE Electron Device Letters), and +0.12 V for 0.56 nm of its oxide (Zheng et al., IEEE Transactions on Electron Devices, 2022). No measured shift was compared for Tc.", "limits": "There is no silicon channel, gate metal or fixed charge, and the layer was put at the interface by hand. The potentials have no explicit long-range electrostatics. PET-MAD's energies favour large dipoles more than r²SCAN's do, so it probably exaggerates differences between layers. The slab's free faces can set its gap. The melt's height is fixed by an assumed volume for each oxide, which the added thickness mostly repeats.", "note": "This is one small glass. Its step scatters from glass to glass by 0.6 to 1.2 V, depending on the layer, so only the mean of many is a prediction. A state's shares are as the DFT code divides it among the atoms, and another division would give other shares.", "zero_of_the_shifts": "The blank only adds HfO₂ to HfO₂, which should shift nothing, yet its vacuum step lies 0.26 ± 0.05 V from that of the stack with no layer, for an unknown cause. So the zero of these shifts is unsure by about that much, and those from the blank were mostly more negative than the measured ones.", "r2SCAN": {"vacuum_step_hafnia_less_silica_eV": -1.75, "slab_gap_eV": 0.929, "highest_filled_state_shares": {"Si": 0.03, "O": 0.96, "Hf": 0.0, "Al": 0.0, "Tc": 0.0}, "lowest_empty_state_shares": {"Si": 0.0, "O": 0.48, "Hf": 0.04, "Al": 0.0, "Tc": 0.48}, "threshold_shift_V": 0.355, "largest_force_left_eV_per_angstrom": 0.825, "dopants": {"Al": {"effective_coordination_number": 4.36, "oxygen_bond_angstrom": 1.81, "share_of_its_oxygens_on_Si": 0.17, "share_of_its_oxygens_on_Hf": 0.61}, "Tc": {"effective_coordination_number": 4.31, "oxygen_bond_angstrom": 1.76, "share_of_its_oxygens_on_Si": 0.16, "share_of_its_oxygens_on_Hf": 0.37}}, "Si_O_Si_bridges": 45, "oxygens_on_one_Si": 6, "O_O_bonds": 0}, "structure_from_the_learned_potentials": {"cell_angstrom": [10.5, 10.5, 30.0], "elements": "Si O O Si O O O O O O O O O O Si O O O O Si O Si O Si O O O Si O O Si O Si Si O O O O O Si O O Si Si Si Si Si O O O O O O Si Si O O O Si Si Si Si O O O O O O Si Si O O O O Hf O O Hf Hf O O Hf O O O O O Hf Hf O O Hf Hf O O Hf O O O O O Hf O O O Hf Hf Hf O O Hf O O O Hf O O O O O O O O Hf O Hf Hf Hf Hf O O O O O O O O Hf Hf Hf Hf O O O O O O O Al Al O O O Tc Tc O O O Tc O O O O O O Al Al O O Tc O O", "tags": "1001111100110100100000001010110110011001000101000001100100111100111110012212212222211111122211212111212122211212122211221122112121112212122211111111111111111111111111111111", "positions_angstrom": [[5.86, 5.458, 9.72], [6.033, 1.217, 6.171], [3.886, 8.082, 8.487], [4.582, 4.067, 12.027], [0.911, 1.923, 11.636], [0.815, 7.985, 12.359], [0.145, 0.673, 9.228], [7.291, 4.867, 10.127], [4.447, 2.524, 7.897], [1.002, 2.716, 5.134], [5.984, 3.453, 12.594], [8.543, 3.326, 11.789], [8.086, 0.843, 7.857], [1.314, 7.871, 9.535], [3.244, 1.565, 8.427], [6.092, 9.52, 7.703], [3.394, 2.974, 12.131], [9.304, 9.105, 7.906], [6.905, 5.936, 5.899], [1.547, 9.244, 5.738], [5.449, 5.414, 8.15], [9.769, 4.477, 8.367], [0.288, 3.91, 7.266], [2.596, 6.413, 5.861], [7.257, 8.881, 11.8], [10.462, 9.365, 5.459], [8.562, 10.345, 10.274], [6.982, 0.121, 6.873], [4.187, 5.46, 12.781], [4.764, 4.532, 10.476], [2.14, 1.703, 5.749], [7.921, 2.527, 14.252], [3.81, 7.01, 12.602], [4.805, 9.402, 8.674], [7.857, 9.764, 5.805], [8.895, 3.184, 8.976], [3.051, 7.456, 11.239], [8.753, 5.523, 7.676], [1.642, 5.239, 5.263], [1.266, 0.912, 10.413], [5.622, 3.816, 5.998], [9.032, 7.354, 5.842], [8.516, 5.862, 6.112], [8.031, 10.299, 11.801], [4.952, 2.414, 6.347], [7.372, 2.607, 12.712], [9.152, 8.893, 6.27], [4.192, 6.049, 5.841], [2.104, 0.169, 5.197], [2.278, 7.878, 5.156], [9.487, 4.816, 5.251], [2.571, 1.718, 9.848], [1.778, 9.967, 10.975], [5.515, 5.344, 6.514], [2.284, 7.912, 8.238], [5.25, 9.457, 10.233], [2.138, 6.531, 7.416], [2.01, 1.713, 7.385], [9.182, 0.023, 8.806], [1.698, 8.338, 11.044], [1.835, 2.864, 12.627], [8.652, 4.051, 10.358], [3.814, 0.082, 8.265], [1.738, 9.137, 7.341], [9.978, 5.015, 9.933], [9.091, 10.245, 12.998], [5.943, 6.985, 10.258], [1.675, 2.302, 14.16], [5.893, 8.304, 11.199], [0.465, 4.179, 5.676], [3.65, 2.209, 5.399], [5.128, 7.929, 12.578], [7.154, 10.146, 24.8], [1.906, 3.135, 24.817], [10.029, 6.444, 19.496], [1.907, 10.139, 24.805], [4.35, 6.632, 24.866], [7.146, 8.5, 20.77], [5.779, 3.135, 23.326], [9.594, 3.139, 24.863], [7.154, 3.142, 24.793], [0.534, 10.14, 23.333], [9.596, 6.642, 24.857], [5.225, 2.768, 17.217], [1.708, 4.272, 16.277], [3.065, 6.629, 20.068], [5.035, 1.055, 15.015], [7.553, 1.268, 20.802], [5.045, 6.55, 18.935], [1.906, 6.642, 24.816], [4.35, 3.13, 24.861], [0.536, 3.141, 23.342], [7.377, 4.889, 20.705], [8.21, 9.149, 18.984], [9.919, 4.89, 23.048], [9.978, 3.037, 19.559], [1.942, 8.387, 22.853], [5.266, 8.561, 19.537], [9.305, 1.124, 19.54], [0.308, 6.767, 17.74], [7.191, 8.389, 22.848], [1.906, 8.312, 20.756], [9.917, 8.391, 23.042], [8.416, 6.813, 20.686], [1.946, 4.892, 22.86], [8.449, 8.39, 24.43], [3.198, 1.382, 24.438], [7.13, 8.97, 17.352], [0.796, 6.5, 21.205], [7.192, 4.897, 22.844], [5.014, 2.95, 19.424], [4.349, 10.132, 24.864], [3.235, 9.889, 20.639], [9.595, 10.14, 24.856], [8.445, 1.39, 24.427], [7.189, 1.39, 22.842], [0.264, 8.498, 19.644], [5.96, 6.62, 21.107], [9.918, 1.393, 23.043], [4.663, 1.383, 23.042], [8.09, 9.157, 15.701], [6.558, 7.182, 17.771], [4.668, 4.886, 23.051], [3.198, 8.382, 24.439], [6.029, 3.211, 21.224], [2.03, 5.824, 17.506], [8.446, 4.89, 24.43], [2.254, 1.355, 20.718], [5.78, 10.136, 23.331], [3.422, 3.077, 20.896], [1.328, 1.954, 19.053], [3.823, 1.189, 19.16], [1.942, 1.395, 22.854], [4.666, 8.384, 23.048], [0.848, 4.8, 19.21], [7.156, 6.641, 24.809], [0.811, 3.14, 21.205], [0.537, 6.64, 23.339], [5.785, 6.636, 23.336], [3.201, 4.883, 24.444], [2.238, 4.725, 20.676], [0.798, 10.313, 21.164], [6.076, 10.224, 21.253], [1.309, 4.386, 12.961], [8.829, 4.772, 19.21], [9.498, 0.977, 15.608], [2.932, 9.219, 18.072], [2.752, 1.755, 16.642], [9.222, 9.964, 14.679], [9.78, 9.961, 20.024], [7.764, 3.033, 16.852], [3.049, 4.08, 18.543], [0.334, 9.141, 14.768], [4.27, 2.285, 15.865], [1.034, 7.614, 14.257], [3.812, 6.612, 17.45], [1.671, 7.104, 15.792], [10.307, 2.826, 17.291], [9.048, 2.672, 15.862], [8.541, 3.11, 21.007], [5.932, 4.768, 19.19], [4.132, 3.639, 14.88], [2.87, 7.518, 13.808], [9.843, 4.024, 15.053], [6.46, 1.635, 19.23], [1.102, 3.915, 14.645], [1.786, 2.925, 17.607], [8.573, 9.938, 21.298], [7.115, 1.127, 12.082], [4.204, 9.917, 18.875], [10.352, 6.442, 14.156], [5.452, 10.158, 17.568]]}, "structure_after_r2SCAN": {"cell_angstrom": [10.5, 10.5, 30.0], "elements": "Si O O Si O O O O O O O O O O Si O O O O Si O Si O Si O O O Si O O Si O Si Si O O O O O Si O O Si Si Si Si Si O O O O O O Si Si O O O Si Si Si Si O O O O O O Si Si O O O O Hf O O Hf Hf O O Hf O O O O O Hf Hf O O Hf Hf O O Hf O O O O O Hf O O O Hf Hf Hf O O Hf O O O Hf O O O O O O O O Hf O Hf Hf Hf Hf O O O O O O O O Hf Hf Hf Hf O O O O O O O Al Al O O O Tc Tc O O O Tc O O O O O O Al Al O O Tc O O", "tags": "1001111100110100100000001010110110011001000101000001100100111100111110012212212222211111122211212111212122211212122211221122112121112212122211111111111111111111111111111111", "positions_angstrom": [[5.805, 5.473, 9.729], [6.033, 1.217, 6.171], [3.886, 8.082, 8.487], [4.475, 4.063, 11.971], [0.84, 1.855, 11.666], [0.464, 7.926, 12.1], [0.051, 0.684, 9.278], [7.284, 5.01, 10.159], [4.447, 2.524, 7.897], [1.002, 2.716, 5.134], [5.841, 3.385, 12.544], [8.412, 3.278, 11.703], [8.086, 0.843, 7.857], [1.21, 7.865, 9.447], [3.244, 1.565, 8.427], [6.092, 9.52, 7.703], [3.246, 3.03, 12.054], [9.304, 9.105, 7.906], [6.905, 5.936, 5.899], [1.547, 9.244, 5.738], [5.449, 5.414, 8.15], [9.769, 4.477, 8.367], [0.288, 3.91, 7.266], [2.596, 6.413, 5.861], [7.031, 8.817, 11.913], [10.462, 9.365, 5.459], [8.494, 10.109, 10.247], [6.982, 0.121, 6.873], [4.07, 5.456, 12.719], [4.734, 4.477, 10.426], [2.14, 1.703, 5.749], [7.718, 2.28, 14.054], [3.528, 6.959, 12.627], [4.805, 9.402, 8.674], [7.857, 9.764, 5.805], [8.8, 3.228, 8.936], [2.825, 7.37, 11.224], [8.753, 5.523, 7.676], [1.642, 5.239, 5.263], [1.214, 0.894, 10.411], [5.622, 3.816, 5.998], [9.032, 7.354, 5.842], [8.516, 5.862, 6.112], [7.894, 10.181, 11.746], [4.952, 2.414, 6.347], [7.213, 2.513, 12.526], [9.152, 8.893, 6.27], [4.192, 6.049, 5.841], [2.104, 0.169, 5.197], [2.278, 7.878, 5.156], [9.487, 4.816, 5.251], [2.525, 1.679, 9.842], [1.698, 9.929, 10.97], [5.515, 5.344, 6.514], [2.284, 7.912, 8.238], [5.154, 9.459, 10.262], [2.138, 6.531, 7.416], [2.01, 1.713, 7.385], [9.135, -0.02, 8.814], [1.548, 8.319, 10.946], [1.715, 2.9, 12.58], [8.594, 4.087, 10.32], [3.814, 0.082, 8.265], [1.738, 9.137, 7.341], [9.978, 4.981, 9.942], [8.942, 10.142, 12.966], [5.722, 6.964, 10.354], [1.675, 2.436, 14.169], [5.661, 8.287, 11.281], [0.465, 4.179, 5.676], [3.65, 2.209, 5.399], [4.787, 7.968, 12.626], [6.472, 9.968, 24.596], [1.224, 2.957, 24.613], [9.39, 6.274, 19.237], [1.225, 9.962, 24.601], [3.668, 6.454, 24.662], [6.476, 8.323, 20.566], [5.097, 2.957, 23.122], [8.912, 2.961, 24.659], [6.472, 2.964, 24.59], [-0.148, 9.962, 23.13], [8.914, 6.464, 24.653], [4.456, 2.6, 17.005], [1.308, 3.892, 16.288], [2.431, 6.46, 19.935], [4.287, 1.164, 14.629], [6.887, 1.106, 20.593], [4.337, 6.355, 18.728], [1.224, 6.464, 24.612], [3.668, 2.952, 24.657], [-0.146, 2.964, 23.138], [6.74, 4.722, 20.494], [7.556, 9.0, 18.767], [9.237, 4.712, 22.844], [9.347, 2.86, 19.385], [1.261, 8.21, 22.65], [4.474, 8.403, 19.285], [8.663, 0.952, 19.365], [-0.294, 6.636, 17.466], [6.509, 8.212, 22.645], [1.223, 8.102, 20.573], [9.235, 8.213, 22.838], [7.763, 6.652, 20.426], [1.264, 4.714, 22.657], [7.767, 8.212, 24.227], [2.516, 1.205, 24.235], [6.581, 8.774, 17.108], [0.11, 6.318, 20.983], [6.51, 4.72, 22.641], [4.366, 2.816, 19.214], [3.667, 9.954, 24.66], [2.528, 9.668, 20.293], [8.914, 9.962, 24.653], [7.764, 1.212, 24.224], [6.507, 1.213, 22.638], [-0.398, 8.324, 19.43], [5.295, 6.475, 20.881], [9.236, 1.215, 22.84], [3.981, 1.205, 22.838], [7.654, 8.944, 15.525], [5.868, 7.064, 17.637], [3.986, 4.708, 22.847], [2.516, 8.204, 24.235], [5.381, 3.043, 21.011], [1.358, 5.604, 17.277], [7.764, 4.712, 24.227], [1.65, 1.114, 20.582], [5.098, 9.958, 23.127], [2.778, 2.828, 20.765], [0.722, 1.712, 18.955], [3.239, 0.995, 18.94], [1.26, 1.217, 22.65], [3.984, 8.206, 22.844], [0.237, 4.65, 18.979], [6.474, 6.463, 24.606], [0.149, 3.008, 21.012], [-0.145, 6.463, 23.135], [5.103, 6.458, 23.132], [2.519, 4.705, 24.24], [1.608, 4.505, 20.486], [0.13, 10.119, 20.989], [5.393, 10.034, 21.027], [1.007, 4.356, 12.815], [8.203, 4.591, 19.003], [9.195, 0.728, 15.556], [2.274, 9.218, 17.685], [2.168, 1.481, 16.513], [8.916, 9.722, 14.63], [9.129, 9.785, 19.834], [7.326, 2.807, 16.535], [2.499, 3.905, 18.534], [-0.097, 8.577, 14.72], [3.51, 2.313, 15.562], [0.43, 7.18, 13.819], [3.072, 6.514, 17.261], [0.857, 5.929, 15.1], [9.792, 2.644, 17.208], [8.705, 2.451, 15.675], [7.885, 2.946, 20.805], [5.307, 4.612, 18.979], [3.66, 3.824, 14.835], [2.358, 7.289, 13.711], [9.574, 3.788, 14.909], [5.82, 1.474, 19.003], [0.843, 4.082, 14.581], [1.233, 2.603, 17.514], [7.9, 9.75, 21.088], [6.996, 1.049, 11.86], [3.574, 9.787, 18.543], [9.538, 6.383, 13.391], [4.85, 9.95, 17.304]]}, "run_times": ["melt and quench of 2 cells with the learned potential PET-MAD, 64 runs (172 atoms): 3,551 to 6,414 s each on 4 vCPUs (AMD EPYC, Intel Xeon).", "r²SCAN relaxation, 128 runs (172 atoms): 168 to 1,793 s each on 16 vCPUs (AMD EPYC, Intel Xeon).", "HSE06 single point, 2 runs (172 atoms): 1,101 to 1,253 s each on 16 vCPUs (AMD EPYC, Intel Xeon)."]}